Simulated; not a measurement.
{"film": "amorphous In–Ga oxide (In:Ga = 3:1)", "defect": "two added H, from a split H₂", "method": "Plane-wave PAW DFT in VASP 6.6.1, with the potentials In_d, Ga_d_GW, Zn, O and H, at 450 eV, in a periodic amorphous cell of about 72 metal atoms, made self-consistent at the one k-point (¼, ¼, ¼). Each run begins with a rough one in PBEsol, which in a charged cell gives a BRMIX warning, as it starts from neutral atoms. Every run is a single point at a structure that r²SCAN relaxed in our DFT code, in a cell that a learned potential had quenched. A defect's structure is a minimum from a search about one site. It needn't be the lowest there, nor its charge the stable one. The cell has one defect for about 100 O, and a uniform background cancels any charge. Its O are matched to the perfect film's by the least movement, which also names any vacant site, and a distance from the defect is from the nearest of that site and its H. r²SCAN and LAK are meta-GGAs, and HSE06 is a screened hybrid. A quadrupole coupling, as NMR sees it, is C_Q = eQV_zz/h, where V_zz is the largest principal value in size of the electric field gradient at the nucleus, with the atoms at rest and no spin. η is that tensor's asymmetry, from 0 to 1, and near 1 the sign of C_Q means little. Q is 2.85783 for ²H, −25.58 for ¹⁷O, 772 for ¹¹⁵In, 107 for ⁷¹Ga and 122 for ⁶⁷Zn, in mb (Pyykkö, Mol. Phys. 116, 1328, 2018), the last good to 8%. The cores are frozen, so their polarisation is left out. The atoms described are any H, any hydroxyl's O, the nearest metal to any H on metal and, where electrons are trapped, the nearby metal or pair of metals whose spheres gain most s electrons in r²SCAN. Beside an H, those must also match the metals that hold the electrons in our DFT code. If that leaves no O or no metal, the most changed one is added, which is that within 4 Å whose 1s level the defect moves most, up or down. In, Ga and Zn count as bonded to O within 2.65, 2.35 and 2.5 Å, and to H within 2.45, 2.2 and 2.25, and H to O within 1.3.", "film's_making": "The film is modelled by 8 cubic, periodic and stoichiometric cells of 180 atoms, with no surface and no hydrogen of their own. A learned potential cooled each from a melt, at 10 K/ps from 1,900 to 700 K, at no pressure. r²SCAN relaxed the cells to zero pressure, though a cube keeps a shear stress of about 1 GPa, and aged them: it put a vacancy (neutral, and +2) or a proton at each O, or a hydride beside each metal atom, relaxed, undid that and relaxed again, and kept any form that was over 0.04 eV lower with no O–O or metal–metal bond. A wider search can still find lower ones. A sputtered or ALD film isn't made so, and its structure may differ.", "known_errors": "Against PySCF's r²SCAN with all electrons in 11 small molecules, the gradients at In, Ga and Zn were on average 10 to 12% too small with the usual potentials, and 2 to 4% with semicore ones, which free the next s and p shells. With either they were about 4% too small at O, and 3% too large at H. In four cells of amorphous InGaZnO₄, semicore potentials raised In's by 10%, Ga's by 9% and Zn's by 4%. No value here is corrected for that. In five defects' cells with the usual potentials, a cutoff of 600 eV or four k-points moved an element's in r²SCAN by under 1% on average. No larger cell was tried, and no second code has repeated a film.", "lab_check": "Against seven measured couplings of Zn, Ga and O in crystalline oxides and hydroxides, r²SCAN's median miss was 20%, which misses our bar of 15%, LAK's 20% and HSE06's 18%. r²SCAN's were 20 to 26% too small at three Ga, 43% at the one Zn, and up to 17% too large at three O. With semicore potentials, which we tried afterwards, its median miss was 18%. We found none at In or H, or in a film.", "series": "Quadrupole couplings: split H₂ molecules in amorphous In–Ga oxide (In:Ga = 3:1)", "cell": {"name": "cell 6, site 107", "atoms_with_no_defect": "In54 Ga18 O108", "side_Å": 13.28, "film's_density_g/cm³": 6.51}, "charge": "0", "hydrogen_is": "one H on metal and a hydroxyl", "atoms_within_4_Å_of_the_defect_or_described_below,_by_their_numbers_in_this_cell,_xyz_in_Å": "H 180: 0.00 0.00 0.00; H 181: -1.16 0.84 0.39; O 84: -1.89 1.38 0.76; In 35: 0.96 -0.29 1.61; In 0: -1.30 -1.23 -1.57; Ga 58: -3.43 1.04 -0.39; O 106: -0.59 -2.37 0.03; In 9: -0.64 3.02 1.48; O 144: -0.03 1.28 2.71; O 107: -2.21 0.66 -2.02; O 139: 2.63 0.49 0.56; O 152: -3.14 -0.95 -0.21; In 46: -2.38 -1.53 1.60; Ga 60: 2.95 0.27 -1.22; O 142: -0.69 -1.37 2.87; O 136: 2.40 -1.51 -1.60; O 119: 1.09 3.20 0.32; O 158: 1.79 -2.30 1.68; O 173: 2.12 1.61 -2.13; O 151: -3.74 2.92 -0.39; O 83: 0.00 -0.83 -3.33; In 36: 1.58 -3.03 -0.33; Ga 55: 1.22 3.05 -1.45; O 174: -0.30 3.04 -2.50; O 156: -4.84 1.09 1.05; O 166: -3.54 -0.56 3.08; O 100: -2.15 3.75 2.76; In 23: -1.09 0.20 4.27; In 2: -0.75 1.31 -3.64", "nuclei": [{"nucleus": "²H of atom 180", "is": "an H on metal", "neighbours_(and_how_many_O_each_metal_has)": "In at 1.90 Å (5 O), In at 2.38 Å (5 O); nearest O at 2.44 and 2.46 Å; H at 1.48 Å", "C_Q_MHz": {"r²SCAN": 0.034, "LAK": 0.035, "HSE06": 0.035}, "η": {"r²SCAN": 0.5, "LAK": 0.46, "HSE06": 0.52}}, {"nucleus": "²H of atom 181", "is": "a hydroxyl's H", "neighbours_(and_how_many_O_each_metal_has)": "nearest O at 0.984 and 2.61 Å; its O has Ga at 1.95 Å (6 O), In at 2.18 Å (6 O); H at 1.48 Å", "C_Q_MHz": {"r²SCAN": 0.24, "LAK": 0.236, "HSE06": 0.242}, "η": {"r²SCAN": 0.12, "LAK": 0.12, "HSE06": 0.11}}, {"nucleus": "¹⁷O of atom 84", "is": "a hydroxyl's O", "neighbours_(and_how_many_O_each_metal_has)": "Ga at 1.95 Å (6 O), In at 2.18 Å (6 O); H at 0.984 Å", "from_the_defect_Å": 0.98, "in_the_perfect_film": "Ga at 1.90 Å (6 O), In at 2.15 Å (5 O), In at 2.29 Å (6 O)", "moved_from_there_Å": 0.4, "in_the_perfect_film_in_r²SCAN": {"C_Q_MHz": 4.72, "η": 0.69}, "C_Q_MHz": {"r²SCAN": 6.16, "LAK": 5.98, "HSE06": 6.33}, "η": {"r²SCAN": 0.72, "LAK": 0.85, "HSE06": 0.67}}, {"nucleus": "¹¹⁵In of atom 35", "is": "the nearest metal to an H on metal", "neighbours": "O at 2.12, 2.15, 2.18, 2.26 and 2.34 Å; H at 1.90 Å; nearest metal In at 3.22 Å", "from_the_defect_Å": 1.9, "in_the_perfect_film": "O at 2.10, 2.11, 2.15, 2.28, 2.28 and 2.32 Å; nearest metal In at 3.18 Å", "moved_from_there_Å": 0.23, "in_the_perfect_film_in_r²SCAN": {"C_Q_MHz": 229, "η": 0.55}, "C_Q_MHz": {"r²SCAN": 106, "LAK": 105, "HSE06": 110}, "η": {"r²SCAN": 0.47, "LAK": 0.46, "HSE06": 0.47}}], "other_atoms_within_4_Å": {"columns": "the atom (and its neighbours), its distance from the defect in Å, C_Q in MHz in the perfect film in r²SCAN, the same here in r²SCAN, LAK and HSE06, and η here in r²SCAN", "rows": ["In 0 (5 O and 1 H, was 5 O) 2.38 152 250 247 264 0.75", "Ga 58 (6 O) 2.41 12.7 12.3 12.2 12.6 0.90", "O 106 (In4) 2.44 -2.39 2.48 2.33 2.61 0.43", "In 9 (6 O, was 5 O) 2.49 171 -151 -150 -159 0.66", "O 144 (In4) 2.61 -1.95 -1.72 -1.69 -1.68 0.66", "O 107 (In3Ga) 2.64 -2.55 -2.72 -2.58 -2.81 0.74", "O 139 (In2Ga) 2.73 5.27 4.71 4.37 4.94 0.61", "O 152 (In3Ga) 2.73 1.80 -2.30 -2.10 -2.45 0.13", "In 46 (5 O, was 6 O) 2.92 -174 229 227 241 0.68", "Ga 60 (4 O) 3.20 -11.8 11.9 11.9 12.5 0.89", "O 142 (In4) 3.25 2.73 2.46 2.27 2.62 0.42", "O 136 (In2Ga) 3.26 4.04 3.96 3.68 4.21 0.83", "O 119 (In2Ga) 3.26 5.91 5.48 5.10 5.71 0.30", "O 158 (In4) 3.36 -2.20 -2.11 -2.01 -2.23 0.95", "O 173 (InGa2) 3.41 4.66 4.81 4.41 5.06 0.75", "O 151 (In2Ga) 3.41 4.81 5.00 4.66 5.21 0.09", "O 83 (In4) 3.43 -3.04 -3.08 -2.95 -3.22 0.29", "In 36 (5 O) 3.43 -111 128 126 135 0.95", "Ga 55 (4 O) 3.59 20.8 20.6 20.6 21.3 0.95", "O 174 (In2Ga) 3.73 4.61 4.47 4.14 4.69 0.34", "O 156 (In2Ga2) 3.75 -2.13 -2.23 -2.11 -2.32 0.81", "O 166 (In2Ga) 3.85 4.29 3.70 3.40 3.92 0.63", "O 100 (In2Ga2) 3.88 2.94 2.58 2.56 2.60 0.47", "In 23 (5 O) 3.93 272 299 295 315 0.35", "In 2 (6 O) 3.94 217 205 203 215 0.39"]}, "run_times": ["r²SCAN ground state, with core levels and field gradients, in VASP, 2 runs (180 to 182 atoms): 714 to 853 s each on 16 vCPUs (AMD EPYC).", "LAK ground state, with core levels and field gradients, in VASP (182 atoms): 747 s on 16 vCPUs (Intel Xeon).", "HSE06 ground state, with core levels and field gradients, in VASP (182 atoms): 2,377 s on 16 vCPUs (AMD EPYC)."]}